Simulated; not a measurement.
{"series": "Ni through sheets with a divacancy", "what_changes": "the sheet", "about": "These values are gathered from the members' own records, and the series may have further members that aren't given here. A pair of members is compared in the methods that have both. The methods disagree on it if two put it in opposite orders, each by more than any stated margin, and it's otherwise too close to tell if one is within that margin. Signs are counted likewise. A percentage is null where the mean size is within the margin. Agreement between methods doesn't show that they're right.", "quantities": [{"quantity": "the barrier for one neutral atom to pass through, from where it lands on the upper face (0 where it falls into the opening; a low one can hide a deep trap, as it leaves out the energy to get away), in eV", "methods_and_checks": ["Plane-wave PAW DFT in our DFT code, on a neutral, free-standing sheet. r²SCAN+rVV10 (in TaS₂ and NbS₂, rev-vdW-DF2) relaxed the minima and paths, which the learned potential PET-MAD-S 1.6 proposed, and the other functionals are single points at its structures. The barriers are unchecked, as we found no measured one for a metal's passage through a known opening. Against related measurements, mostly on supported sheets or bulk crystals, r²SCAN+rVV10 missed two of our marks. Taking a top under the free atom's energy plus 0.3 eV as passable, it gave 4 of 5 reported outcomes (3 of them inferred with DFT's help), but not the only one that was blocked, Au at bilayer silica. For K on graphene it gave a binding 46% (0.46 eV) stronger, and a height just over 7% lower, than those on graphite, against marks of 25% and 7%. It met our marks on 6 bond lengths in graphene's holes (1.2% off on average; 4 are EXAFS fits of N-doped carbon powders) and on adatoms' sites and magnetism (5 of 6 right, but not Co's site). The search can miss a lower path or minimum. A second one, with other random starts and twice the effort, moved 5 of 58 random cases' barriers by over 0.1 eV: one down by 0.4 eV (53%), and four up by 8 to 14%. Another learned potential led DFT to a barrier over 0.1 eV lower in 2 of 27 (by 4 to 5%), and to such a deeper minimum in 1 of 28 (by 7% of its binding). Cells about twice as large moved 10 barriers by 0.05 eV on average (1.5% of their mean, but 45% of the smallest), and their binding energies by up to 7%, though the cases that depend most on the k-mesh weren't among them. In 4 cases VASP, on the same structures, differed by up to 0.02 eV in the barrier (at most 8%) and up to 0.13 eV in the binding energy (29% of that one)."], "members": [{"member": "graphene", "note": "From above the atom relaxes as far as it does from below, so no barrier was found on the way in. What holds it back is the depth of its minimum. In r²SCAN+rVV10 the opening holds the atom 5.3 eV more tightly than the perfect sheet does, so getting away costs more than passing.", "r²SCAN+rVV10": 0.0}, {"member": "monolayer h-BN", "note": "In r²SCAN+rVV10 the opening holds the atom 7.0 eV more tightly than the perfect sheet does, so getting away costs more than passing.", "r²SCAN+rVV10": 0.3, "HSE06+rVV10": 0.24, "rev-vdW-DF2": 0.27, "RPBE": 0.41}]}, {"quantity": "the atom's binding energy in the deepest minimum that was found at the opening with the sheet's atoms in their places, from the free atom (positive where it binds), in eV", "methods_and_checks": ["Plane-wave PAW DFT in our DFT code, on a neutral, free-standing sheet. r²SCAN+rVV10 (in TaS₂ and NbS₂, rev-vdW-DF2) relaxed the minima and paths, which the learned potential PET-MAD-S 1.6 proposed, and the other functionals are single points at its structures. The barriers are unchecked, as we found no measured one for a metal's passage through a known opening. Against related measurements, mostly on supported sheets or bulk crystals, r²SCAN+rVV10 missed two of our marks. Taking a top under the free atom's energy plus 0.3 eV as passable, it gave 4 of 5 reported outcomes (3 of them inferred with DFT's help), but not the only one that was blocked, Au at bilayer silica. For K on graphene it gave a binding 46% (0.46 eV) stronger, and a height just over 7% lower, than those on graphite, against marks of 25% and 7%. It met our marks on 6 bond lengths in graphene's holes (1.2% off on average; 4 are EXAFS fits of N-doped carbon powders) and on adatoms' sites and magnetism (5 of 6 right, but not Co's site). The search can miss a lower path or minimum. A second one, with other random starts and twice the effort, moved 5 of 58 random cases' barriers by over 0.1 eV: one down by 0.4 eV (53%), and four up by 8 to 14%. Another learned potential led DFT to a barrier over 0.1 eV lower in 2 of 27 (by 4 to 5%), and to such a deeper minimum in 1 of 28 (by 7% of its binding). Cells about twice as large moved 10 barriers by 0.05 eV on average (1.5% of their mean, but 45% of the smallest), and their binding energies by up to 7%, though the cases that depend most on the k-mesh weren't among them. In 4 cases VASP, on the same structures, differed by up to 0.02 eV in the barrier (at most 8%) and up to 0.13 eV in the binding energy (29% of that one)."], "members": [{"member": "graphene", "r²SCAN+rVV10": 6.5, "HSE06+rVV10": 5.7, "rev-vdW-DF2": 6.05, "RPBE": 4.96}, {"member": "monolayer h-BN", "r²SCAN+rVV10": 7.63, "HSE06+rVV10": 7.18, "rev-vdW-DF2": 7.26, "RPBE": 6.46}], "agreement": {"margin": 0.1, "all methods": {"on_each_member's_sign": {"agree": 2, "disagree": 0}, "on_each_pair's_order": {"agree": 1, "disagree": 0}}, "HSE06+rVV10 against r²SCAN+rVV10": {"on_each_member's_sign": {"agree": 2, "disagree": 0}, "on_each_pair's_order": {"agree": 1, "disagree": 0}, "mean_difference": -0.625, "mean_absolute_difference_as_percent_of_the_mean_size": 8.8, "mean_absolute_difference_in_changes_between_members_as_percent_of_their_mean_size": 31.0}, "rev-vdW-DF2 against r²SCAN+rVV10": {"on_each_member's_sign": {"agree": 2, "disagree": 0}, "on_each_pair's_order": {"agree": 1, "disagree": 0}, "mean_difference": -0.41, "mean_absolute_difference_as_percent_of_the_mean_size": 5.8, "mean_absolute_difference_in_changes_between_members_as_percent_of_their_mean_size": 7.1}, "RPBE against r²SCAN+rVV10": {"on_each_member's_sign": {"agree": 2, "disagree": 0}, "on_each_pair's_order": {"agree": 1, "disagree": 0}, "mean_difference": -1.35, "mean_absolute_difference_as_percent_of_the_mean_size": 19.2, "mean_absolute_difference_in_changes_between_members_as_percent_of_their_mean_size": 32.7}}}]}